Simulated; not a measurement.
{"formula": "Ba2Y(CO3)2F3", "space_group": "Pbcn", "property": "point defect", "of": {"defect": "interstitial H"}, "method": {"name": "r²SCAN supercell at one k-point, searched from several starting structures in PBEsol, relaxed in VASP, given its energies by single points in our DFT code, corrected for its size, and set against HSE06's band edges", "program": "VASP 6.6.1 for the supercells' structures, with our DFT code for their energies, our DFT code for the band edges and the permittivity, and pydefect 0.10.1 for the correction", "known_error": "Hydrogen's levels were 0.07 eV from measured ones on average in eight semiconductors, though in wide gaps it came out deep where a shallow state is also seen; formation energies were 0.5 eV off for Schottky and Frenkel pairs, nearly all in halides, and a like calculation of neutral oxygen vacancies was 0.8 eV off. All those tests but the oxygen vacancies' had VASP's energies for the supercells, and not our DFT code's. The cells weren't relaxed again in our DFT code, which would usually change the energies only slightly."}, "notes": ["Charges from +1 to −1 were calculated, in a supercell of 112 atoms whose images lie 11.7 Å apart. There, at one mean-value k-point, away from Γ, VASP relaxed 13 defect structures with PBEsol, and then, with r²SCAN, the best at each charge that the defect held. A relaxation stops, often at its first step in the second functional, once it is predicted to gain under 4 meV more in the first or 8 meV in the second, and that gain is counted. One that runs out of steps may have up to 50 meV left. The size correction (after Kumagai and Oba) uses a static permittivity of 7.8 to 9.8 by axis.", "Only its likeliest places were calculated, so a lower one may have been missed. Only the nearest neighbours are listed, so longer bonds may be left out. HSE06 often makes so wide a gap too narrow, by a few tenths of an eV or, in the widest, by over 2 eV, so levels may lie further from one edge or both than is given, and one just inside the true gap may be missed. The edges' error also passes into the formation energies of charged states, and of those with a shallow or localised carrier.", "The remaining notes are on the crystal's structure and ground state.", "The gap in r²SCAN is typically 20 to 30% too narrow, by our tests."], "structure": {"cell": {"a": 9.467, "b": 6.96, "c": 11.805}, "sites": [["Ba", "8d", 0.1203, 0.2382, 0.0711], ["Y", "4c", 0, 0.7726, 0.25], ["C", "8d", 0.1943, 0.4795, 0.3204], ["O", "8d", 0.0894, 0.4797, 0.8862], ["O", "8d", 0.1876, 0.4562, 0.7176], ["O", "8d", 0.202, 0.1197, 0.8552], ["F", "4c", 0, 0.1003, 0.25], ["F", "8d", 0.0941, 0.1504, 0.578]], "relaxed_in": "r²SCAN", "starting_structure": "a measured one from the Crystallography Open Database"}, "values": {"host_band_gap_eV": 7.36, "stable_charges": [1, -1], "transition_levels": [{"charges": "+1/-1", "above_valence_band_eV": 3.82, "below_conduction_band_eV": 3.54}], "formation_energy_with_fermi_level_at_valence_band_top_eV": {"+1": -1.79, "-1": 5.85}, "formation_energy_with_fermi_level_in_mid_gap_eV": 1.89, "growth_for_these_energies": {"favours_the_defect": "most", "chemical_potentials_from_elements_at_0_K_eV": {"H": -0.71}, "in_equilibrium_with": ["H₂ gas at 1000 K and 1 bar"]}}, "ground_state": {"method": "r²SCAN", "program": "our DFT code", "energy_above_hull_meV_per_atom": 0, "magnetic_order": "none"}, "notes_on_the_results": {"notes": ["Aligned by the mean electrostatic potential, HSE06's valence-band top lies 0.88 eV below r²SCAN's, and its conduction-band bottom 0.44 eV above r²SCAN's, whose gap is 6.05 eV with the supercell's settings. Unless it is said below, a deep level stays put while those edges move, so its depth changes by that edge's shift.", "The formation energies and levels are from single points in our DFT code with r²SCAN, at the same k-point, on the structures that VASP relaxed: the perfect cell's and the defect's at charges of +1, 0 and −1. The elements' energies are our DFT code's too, as the chemical potentials are. The structures, the spins and the orbitals that decide which states count are VASP's. So are r²SCAN's own gap and band edges above.", "The level (+1/−1) takes more than one electron at once (negative U), and there the charge 0 lies 1.54 eV higher.", "At a charge of +1, it has 1 O at 1.02 Å. At a charge of −1, it has 1 C at 1.11 Å.", "With the Fermi level at the valence-band top, the formation energy is 3.57 eV at a charge of 0. By these runs that charge is never stable.", "H₂ is taken as no richer than at 1000 K and 1 bar, and all else is at 0 K. Steam and hydrogen's other gaseous compounds are counted only as solids at 0 K, so in a crystal that hydrogen reduces easily the true formation energy is higher. With the Fermi level less than 1.79 eV above the valence-band top, or less than 1.51 eV below the conduction-band bottom, its energy is below zero, so it would form until it had pushed the Fermi level back."]}, "run_times": {"this_property": ["Our DFT code, r²SCAN single point, 5 runs: from 17 s (56 atoms, 12 k-points) to 73 s (112 atoms, 1 k-point) on 4 vCPUs, summing to 4.4 min.", "Our DFT code, HSE06 single point with band energies (56 atoms, 8 k-points, bands at 5 k-points): 6.5 min on 32 vCPUs (AMD EPYC).", "Our DFT code, r²SCAN single point with band energies (56 atoms, 45 k-points, bands at 4 k-points): 25 s on 16 vCPUs (AMD EPYC).", "Our DFT code, r²SCAN DFPT Γ-point phonons, permittivity and Born charges with their ground state (56 atoms, 12 k-points, further k-points of its own for the field's response): 4.3 min on 16 vCPUs (AMD EPYC).", "pydefect, finite-size charge corrections, 16 runs: 2 to 5 s each on 4 vCPUs (AMD EPYC), summing to 41 s.", "Its runs, timed or not, include those on the perfect crystal, and any on an element, but not those behind its hull of competing phases."]}}